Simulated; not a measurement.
{"material": "PdSn₄ on GaN(0001)", "family": "contacts to nitride semiconductors", "design": {"semiconductor": "GaN", "face": "(0001)", "contact": "PdSn4"}, "name": "PdSn₄ on GaN(0001)", "semiconductor": "GaN", "semiconductor_face": "(0001)", "contact": "PdSn4", "contact_structure": "relaxed from COD 1536196", "contact_space_group": "Ccce", "spin": "none, so any magnetic order is left out", "terminating_element": null, "segregated_element": null, "method": "Periodic cells of alternating semiconductor and contact, each with two interfaces and its own orientation of the contact, which takes the strain. The learned potential PET-MAD chose each cell's endings and arrangement. Our DFT code then relaxed all but the semiconductor's middle in r²SCAN (PAW, 480 eV). A barrier joins r²SCAN's Fermi level to the bulk's HSE06 band edges through the electrostatic potential in that middle, with spin–orbit coupling in the valence edge. It is the named face's, and the interface energy is the mean of that face's and the opposite one's. The interface energy is against the bulk semiconductor and the strained contact, whose strain energy is the learned potential's, at the chemical potentials given, which are in the middle of any range that is left free, and against the pure element for any added atoms. That with no reservoir has each cell at the potentials that favour it least, of those that the two crystals allow. A relaxation has settled once its forces are under 0.12 eV/Å and the next step promises under 0.03 eV, or once they are under 0.35 eV/Å and two steps have gained under 0.03 eV.", "check_against_measurements": {"summary": "This method failed its comparison with measurements on such contacts. Against published electron barriers of 13 contacts on GaN and AlN, it was 1.16 eV off (root mean square), though studies of n-type and p-type layers differ by more than that among themselves. Within one study, the difference between two contacts was 1.00 eV off, which is worse than the 0.42 eV of predicting none. AlGaN₂, BN, most compounds and interface energies are unchecked. That comparison came before the search was made to favour stoichiometric faces, and a rerun of most of its cases was still worse than predicting none. The calculated gaps of GaN and AlN are 3.15 and 5.61 eV, against a measured 3.43 (Liu et al., MRS Proceedings) and 6.02 (Physical Review B 82, 075208, 2010). So these values are this method's, and aren't known to be a real contact's.", "properties": {}}, "notes": ["with one cell, the barrier is that of the arrangement found, and another search could give a different one", "on this polar face the barrier is rough, as the potential's slope in the semiconductor's middle is followed in a straight line to the face", "every interface is clean and at 0 K; the search lets the outer 3 to 4 Å of each crystal mix, which for a reactive metal can take up most or all of the contact, as that may be only 11 Å thick", "the search is short and can miss the lowest arrangement, and the barriers have no image lowering or band bending", "the k-mesh is shifted to leave out the zone's centre, so states at a band's very edge aren't sampled; a negative barrier means that the Fermi level lies in the band, and its size is rough", "VASP supplied the band edges' small steps from the k-mesh to the true extrema, and the spin–orbit shift", "in choosing the cells, any more or less N than a stoichiometric face has was priced at whichever end of the semiconductor's range of chemical potentials favours it least", "the search could add or remove outer atoms, so the element that meets the contact needn't be the one that usually ends this face"], "electron_barrier_eV": 1.01, "hole_barrier_eV": 2.14, "hse06_band_gap_eV": 3.15, "interface_energy_J_per_m2": 1.18, "interface_energy_with_no_reservoir_J_per_m2": 1.5, "values_are": "means over the cells", "cells_without_a_result": 0, "barrier_standard_error_eV": 0.27, "barrier_standard_error_is": "from the 0.27 eV by which such a contact's cells usually scatter", "chemical_potentials_against_the_elements_eV": {"Ga": -0.65, "N": -0.65, "Pd": -0.63, "Sn": -0.16}, "cells": [{"contact_face": "(001)", "contact_strains_percent": [-1.8, -4.4], "area_angstrom2": 35.2, "formula": "Ga36N36Pd6Sn15", "electron_barrier_eV": 1.01, "hole_barrier_eV": 2.14, "interface_energy_J_per_m2": 1.18, "rough_electron_barrier_at_the_opposite_face_eV": 1.48, "k_mesh": [6, 6, 1], "largest_force_eV_per_angstrom": 0.098, "relaxation_settled": true, "thickest_mixed_layer_angstrom": 0.0, "contact_atoms": 21, "contact_atoms_over_3.6_angstrom_from_the_semiconductors": 13, "structure_from_the_learned_potential": {"lattice_angstrom": [[6.377, 0.0, 0.0], [-3.188, 5.523, 0.0], [-1.591, -0.821, 36.975]], "species": ["Pd", "Pd", "Sn", "Sn", "Sn", "N", "N", "N", "N", "Ga", "Ga", "Ga", "Ga", "N", "N", "N", "N", "Ga", "Ga", "Ga", "Ga", "N", "N", "N", "N", "Ga", "Ga", "Ga", "Ga", "N", "N", "N", "N", "Ga", "Ga", "Ga", "Ga", "N", "N", "N", "N", "Ga", "Ga", "Ga", "Ga", "N", "N", "N", "N", "Ga", "Ga", "Ga", "Ga", "N", "N", "N", "N", "Ga", "Ga", "Ga", "Ga", "N", "N", "N", "N", "Ga", "Ga", "Ga", "Ga", "N", "N", "N", "N", "Ga", "Ga", "Ga", "Ga", "Pd", "Pd", "Sn", "Sn", "Sn", "Sn", "Pd", "Sn", "Sn", "Sn", "Sn", "Pd", "Sn", "Sn", "Sn", "Sn"], "cartesian_positions_angstrom": [[3.123, 3.493, -14.641], [6.131, 0.359, -12.921], [0.224, 5.358, -12.854], [-1.485, 2.77, -12.818], [1.524, 2.463, -12.795], [-0.013, 0.019, -10.705], [-1.596, 2.78, -10.678], [0.018, 5.507, -10.684], [1.604, 2.739, -10.669], [-1.62, 4.637, -10.077], [1.631, 4.6, -10.055], [3.204, 1.825, -10.04], [-0.006, 1.82, -10.028], [-1.595, 4.609, -8.113], [3.195, 1.838, -8.099], [1.599, 4.596, -8.1], [-0.001, 1.847, -8.086], [0.003, 5.516, -7.463], [0.001, 0.0, -7.457], [-1.593, 2.773, -7.458], [1.598, 2.761, -7.455], [0.001, 0.0, -5.507], [4.783, 2.764, -5.509], [0.002, 5.522, -5.511], [1.597, 2.76, -5.507], [1.596, 4.602, -4.868], [3.191, 1.84, -4.868], [-1.593, 4.604, -4.867], [0.001, 1.842, -4.868], [1.594, 4.602, -2.917], [3.188, 1.841, -2.917], [-1.594, 4.602, -2.917], [0.0, 1.841, -2.917], [0.0, 0.0, -2.277], [4.783, 2.761, -2.277], [0.0, 5.522, -2.277], [1.594, 2.761, -2.277], [0.0, 0.0, -0.32], [4.783, 2.761, -0.32], [0.0, 5.522, -0.32], [1.594, 2.761, -0.32], [1.594, 4.602, 0.32], [3.188, 1.841, 0.32], [-1.594, 4.602, 0.32], [0.0, 1.841, 0.32], [1.594, 4.602, 2.277], [3.188, 1.841, 2.277], [-1.594, 4.602, 2.277], [0.0, 1.841, 2.277], [0.0, 0.0, 2.917], [4.783, 2.761, 2.917], [0.0, 5.522, 2.917], [1.594, 2.761, 2.917], [-0.001, 0.001, 4.882], [4.781, 2.759, 4.878], [-0.002, 5.523, 4.882], [1.593, 2.759, 4.878], [1.593, 4.598, 5.495], [3.188, 1.844, 5.504], [-1.595, 4.598, 5.496], [-0.001, 1.845, 5.503], [1.592, 4.594, 7.464], [-0.003, 1.848, 7.476], [3.187, 1.846, 7.478], [-1.596, 4.593, 7.467], [-0.002, 0.0, 8.05], [3.187, -0.001, 8.056], [1.592, 2.761, 8.103], [4.78, 2.76, 8.11], [6.371, 0.004, 10.014], [3.184, 0.001, 10.026], [1.59, 2.763, 10.083], [4.778, 2.759, 10.104], [-1.6, 4.613, 10.704], [1.591, 4.606, 10.711], [0.006, 1.833, 10.733], [3.174, 1.833, 10.734], [3.174, 5.449, 12.666], [0.011, 5.466, 12.703], [-0.128, 2.757, 13.498], [3.314, 2.71, 13.509], [1.629, 5.247, 14.846], [1.557, 0.209, 14.818], [1.574, 2.721, 15.809], [-0.68, 3.859, 16.97], [3.824, 1.611, 16.996], [2.262, 4.295, 18.081], [0.848, 1.116, 18.052], [-0.019, 5.486, 19.138], [3.31, 2.524, 20.306], [-0.203, 2.936, 20.273], [1.326, 0.172, 21.208], [1.584, 5.248, 21.43]]}, "structure_relaxed_in_r2scan": {"lattice_angstrom": [[6.377, 0.0, 0.0], [-3.188, 5.523, 0.0], [-1.615, -0.817, 37.021]], "species": ["Pd", "Pd", "Sn", "Sn", "Sn", "N", "N", "N", "N", "Ga", "Ga", "Ga", "Ga", "N", "N", "N", "N", "Ga", "Ga", "Ga", "Ga", "N", "N", "N", "N", "Ga", "Ga", "Ga", "Ga", "N", "N", "N", "N", "Ga", "Ga", "Ga", "Ga", "N", "N", "N", "N", "Ga", "Ga", "Ga", "Ga", "N", "N", "N", "N", "Ga", "Ga", "Ga", "Ga", "N", "N", "N", "N", "Ga", "Ga", "Ga", "Ga", "N", "N", "N", "N", "Ga", "Ga", "Ga", "Ga", "N", "N", "N", "N", "Ga", "Ga", "Ga", "Ga", "Pd", "Pd", "Sn", "Sn", "Sn", "Sn", "Pd", "Sn", "Sn", "Sn", "Sn", "Pd", "Sn", "Sn", "Sn", "Sn"], "cartesian_positions_angstrom": [[3.161, 3.501, -14.673], [6.098, 0.309, -12.898], [0.172, 5.452, -12.855], [-1.428, 2.789, -12.856], [1.56, 2.478, -12.812], [-0.025, 0.016, -10.689], [-1.596, 2.778, -10.69], [0.009, 5.508, -10.668], [1.598, 2.742, -10.66], [-1.63, 4.632, -10.082], [1.617, 4.597, -10.059], [3.2, 1.832, -10.046], [-0.011, 1.822, -10.038], [-1.597, 4.606, -8.107], [3.196, 1.838, -8.092], [1.597, 4.594, -8.09], [-0.002, 1.844, -8.081], [0.002, 5.515, -7.469], [-0.001, -0.002, -7.463], [-1.593, 2.77, -7.461], [1.598, 2.759, -7.46], [-0.002, 0.001, -5.504], [4.78, 2.765, -5.504], [-0.003, 5.523, -5.508], [1.593, 2.761, -5.503], [1.592, 4.603, -4.874], [3.187, 1.841, -4.874], [-1.597, 4.605, -4.872], [-0.002, 1.842, -4.874], [1.594, 4.602, -2.917], [3.188, 1.841, -2.917], [-1.594, 4.602, -2.917], [0.0, 1.841, -2.917], [0.0, 0.0, -2.277], [4.783, 2.761, -2.277], [0.0, 5.522, -2.277], [1.594, 2.761, -2.277], [0.0, 0.0, -0.32], [4.783, 2.761, -0.32], [0.0, 5.522, -0.32], [1.594, 2.761, -0.32], [1.594, 4.602, 0.32], [3.188, 1.841, 0.32], [-1.594, 4.602, 0.32], [0.0, 1.841, 0.32], [1.594, 4.602, 2.277], [3.188, 1.841, 2.277], [-1.594, 4.602, 2.277], [0.0, 1.841, 2.277], [0.0, 0.0, 2.917], [4.783, 2.761, 2.917], [0.0, 5.522, 2.917], [1.594, 2.761, 2.917], [-0.005, 0.005, 4.875], [4.776, 2.762, 4.869], [-0.006, 5.528, 4.874], [1.59, 2.763, 4.87], [1.588, 4.601, 5.505], [3.183, 1.848, 5.515], [-1.599, 4.6, 5.504], [-0.006, 1.85, 5.512], [1.587, 4.597, 7.456], [-0.006, 1.857, 7.467], [3.184, 1.851, 7.473], [-1.599, 4.595, 7.455], [-0.006, 0.006, 8.062], [3.181, 0.001, 8.076], [1.589, 2.766, 8.133], [4.778, 2.764, 8.133], [6.362, 0.02, 9.991], [3.167, 0.007, 10.02], [1.586, 2.772, 10.101], [4.772, 2.77, 10.111], [-1.622, 4.63, 10.734], [1.589, 4.629, 10.756], [-0.004, 1.832, 10.762], [3.173, 1.831, 10.757], [3.2, 5.37, 12.737], [0.088, 5.412, 12.767], [-0.105, 2.67, 13.546], [3.337, 2.699, 13.547], [1.67, 5.313, 14.925], [1.598, 0.16, 14.855], [1.617, 2.735, 15.784], [-0.63, 3.808, 17.01], [3.821, 1.642, 17.047], [2.295, 4.299, 18.079], [0.864, 1.079, 17.978], [-0.003, 5.481, 19.122], [3.333, 2.505, 20.328], [-0.158, 2.93, 20.246], [1.277, 0.19, 21.143], [1.51, 5.26, 21.483]]}}], "notes_on_the_results": {"notes": ["the search could add or remove atoms at the chemical potentials given, as if from a reservoir, and the interface energy includes what that gained; had the two crystals been their only source, with pure elements left over, the same cells would give 1.50 J/m², or less if those elements reacted in turn"]}, "run_times": ["structure search with the learned potential PET-MAD (93 atoms): 520 s on 16 vCPUs (AMD EPYC).", "r²SCAN relaxation in our DFT code (93 atoms): 79 s on 16 vCPUs (AMD EPYC).", "r²SCAN single point in our DFT code (93 atoms): 492 s on 16 vCPUs (AMD EPYC)."]}